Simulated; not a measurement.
{"series": "the reactions of one O vacancy (at O112, a vacancy of O) in a stack of Al₂O₃ on Si(001), by the reagent", "what_changes": "the reagent", "about": "These values are gathered from the members' own records, and the series may have further members that aren't given here. A pair of members is compared in the methods that have both. The methods disagree on it if two put it in opposite orders, each by more than any stated margin, and it's otherwise too close to tell if one is within that margin. Signs are counted likewise. A percentage is null where the mean size is within the margin. Agreement between methods doesn't show that they're right.", "quantities": [{"quantity": "the barrier from the start, in eV", "methods_and_checks": [{"for": ["H that leaves"], "about": "Plane-wave PAW DFT, with waves that fade out about a cutoff of 510 eV and end at 561, the one k-point (¼, ¼, ¼) and 0.01 eV of Gaussian smearing. A learned potential proposed each route, and r²SCAN and HSE06 each relaxed its ends and its elastic band, unless a member's note says otherwise. The other hybrids are single points on HSE06's path, and the other functionals on r²SCAN's. Each member has its own lowest route, so the partner atoms can differ, as well as what the series changes. A route has a start and an end. Each is this route's own local minimum, with the reactants or the products side by side, and their lowest form can lie well under it. Against 10 measured activation energies of H₂'s reaction with dangling bonds and of the H's loss, with zero-point terms, HSE06 was 0.35 eV off on average (16% of their size). That missed our marks, but beat predicting no change between like cases. The others' mean misses were: HISS 0.36 eV (17%), r²SCAN 0.39 eV (18%). At the Si and Ge of a channel, its barriers counted from H₂ in the gas were on average 0.33 eV too low (21%), and its energies to free an H atom 0.48 eV too high (18%). Some of the measured barriers count from H₂ dissolved in the oxide, which could move that first error by 0.1 eV (6%) either way. Those are all in Si, SiGe, SiC or SiO₂, and no other material's, passivant's or step's energy was checked. On Al₂O₃ on Si(001): The disorder of so small a cell leaves a built-in field of about 0.7 V/nm in the film, in HSE06, which shifts its levels with depth."}, {"for": ["H₂"], "about": "Plane-wave PAW DFT, with waves that fade out about a cutoff of 510 eV and end at 561, the one k-point (¼, ¼, ¼) and 0.01 eV of Gaussian smearing. A learned potential proposed each route, and r²SCAN and HSE06 each relaxed its ends and its elastic band, unless a member's note says otherwise. The other hybrids are single points on HSE06's path, and the other functionals on r²SCAN's. Each member has its own lowest route, so the partner atoms can differ, as well as what the series changes. A route has a start and an end. Each is this route's own local minimum, with the reactants or the products side by side, and their lowest form can lie well under it. A site alone was relaxed once from the clean stack's structure, with no search for lower forms. Against 10 measured activation energies of H₂'s reaction with dangling bonds and of the H's loss, with zero-point terms, HSE06 was 0.35 eV off on average (16% of their size). That missed our marks, but beat predicting no change between like cases. The others' mean misses were: HISS 0.36 eV (17%), r²SCAN 0.39 eV (18%). At the Si and Ge of a channel, its barriers counted from H₂ in the gas were on average 0.33 eV too low (21%), and its energies to free an H atom 0.48 eV too high (18%). Some of the measured barriers count from H₂ dissolved in the oxide, which could move that first error by 0.1 eV (6%) either way. Those are all in Si, SiGe, SiC or SiO₂, and no other material's, passivant's or step's energy was checked. On Al₂O₃ on Si(001): The disorder of so small a cell leaves a built-in field of about 0.7 V/nm in the film, in HSE06, which shifts its levels with depth."}], "members": [{"member": "H that leaves", "note": "The step is H in the O vacancy → the vacancy + H on a nearby anion, in a cell of charge +1. The two paths differ in whether O113–Al161 and O188–Al218 change, so some of the functionals' spread may come from that.", "HSE06": 2.45, "HISS": 2.65, "r²SCAN": 2.49}, {"member": "H₂", "note": "The step is the O vacancy + H₂ → 2 H on its cations. In HSE06 and r²SCAN an atom over 5 Å away moves by over 0.4 Å between the ends, so the energies may include a change in the stack itself. The two paths differ in whether O113–Al202, Al137–O216, O138–Al244, O183–Al199, O201–Al250, Al161–O183, Al168–O196 and O171–Al187 change, so some of the functionals' spread may come from that.", "HSE06": 0.74, "HISS": 0.7, "r²SCAN": 0.47, "r²SCAN+rVV10": 0.49, "RPBE": 0.6}], "agreement": {"margin": 0.05, "all methods": {"on_each_member's_sign": {"agree": 2, "disagree": 0}, "on_each_pair's_order": {"agree": 1, "disagree": 0}}, "HISS against HSE06": {"on_each_member's_sign": {"agree": 2, "disagree": 0}, "on_each_pair's_order": {"agree": 1, "disagree": 0}, "mean_difference": 0.08, "mean_absolute_difference_as_percent_of_the_mean_size": 7.5, "mean_absolute_difference_in_changes_between_members_as_percent_of_their_mean_size": 14.0}, "r²SCAN against HSE06": {"on_each_member's_sign": {"agree": 2, "disagree": 0}, "on_each_pair's_order": {"agree": 1, "disagree": 0}, "mean_difference": -0.115, "mean_absolute_difference_as_percent_of_the_mean_size": 9.7, "mean_absolute_difference_in_changes_between_members_as_percent_of_their_mean_size": 18.1}}}, {"quantity": "the reverse barrier, in eV", "methods_and_checks": [{"for": ["H that leaves"], "about": "Plane-wave PAW DFT, with waves that fade out about a cutoff of 510 eV and end at 561, the one k-point (¼, ¼, ¼) and 0.01 eV of Gaussian smearing. A learned potential proposed each route, and r²SCAN and HSE06 each relaxed its ends and its elastic band, unless a member's note says otherwise. The other hybrids are single points on HSE06's path, and the other functionals on r²SCAN's. Each member has its own lowest route, so the partner atoms can differ, as well as what the series changes. A route has a start and an end. Each is this route's own local minimum, with the reactants or the products side by side, and their lowest form can lie well under it. Against 10 measured activation energies of H₂'s reaction with dangling bonds and of the H's loss, with zero-point terms, HSE06 was 0.35 eV off on average (16% of their size). That missed our marks, but beat predicting no change between like cases. The others' mean misses were: HISS 0.36 eV (17%), r²SCAN 0.39 eV (18%). At the Si and Ge of a channel, its barriers counted from H₂ in the gas were on average 0.33 eV too low (21%), and its energies to free an H atom 0.48 eV too high (18%). Some of the measured barriers count from H₂ dissolved in the oxide, which could move that first error by 0.1 eV (6%) either way. Those are all in Si, SiGe, SiC or SiO₂, and no other material's, passivant's or step's energy was checked. On Al₂O₃ on Si(001): The disorder of so small a cell leaves a built-in field of about 0.7 V/nm in the film, in HSE06, which shifts its levels with depth."}, {"for": ["H₂"], "about": "Plane-wave PAW DFT, with waves that fade out about a cutoff of 510 eV and end at 561, the one k-point (¼, ¼, ¼) and 0.01 eV of Gaussian smearing. A learned potential proposed each route, and r²SCAN and HSE06 each relaxed its ends and its elastic band, unless a member's note says otherwise. The other hybrids are single points on HSE06's path, and the other functionals on r²SCAN's. Each member has its own lowest route, so the partner atoms can differ, as well as what the series changes. A route has a start and an end. Each is this route's own local minimum, with the reactants or the products side by side, and their lowest form can lie well under it. A site alone was relaxed once from the clean stack's structure, with no search for lower forms. Against 10 measured activation energies of H₂'s reaction with dangling bonds and of the H's loss, with zero-point terms, HSE06 was 0.35 eV off on average (16% of their size). That missed our marks, but beat predicting no change between like cases. The others' mean misses were: HISS 0.36 eV (17%), r²SCAN 0.39 eV (18%). At the Si and Ge of a channel, its barriers counted from H₂ in the gas were on average 0.33 eV too low (21%), and its energies to free an H atom 0.48 eV too high (18%). Some of the measured barriers count from H₂ dissolved in the oxide, which could move that first error by 0.1 eV (6%) either way. Those are all in Si, SiGe, SiC or SiO₂, and no other material's, passivant's or step's energy was checked. On Al₂O₃ on Si(001): The disorder of so small a cell leaves a built-in field of about 0.7 V/nm in the film, in HSE06, which shifts its levels with depth."}], "members": [{"member": "H that leaves", "note": "The step is H in the O vacancy → the vacancy + H on a nearby anion, in a cell of charge +1. The two paths differ in whether O113–Al161 and O188–Al218 change, so some of the functionals' spread may come from that.", "HSE06": 0.08, "HISS": 0.04, "r²SCAN": 0.08}, {"member": "H₂", "note": "The step is the O vacancy + H₂ → 2 H on its cations. In HSE06 and r²SCAN an atom over 5 Å away moves by over 0.4 Å between the ends, so the energies may include a change in the stack itself. The two paths differ in whether O113–Al202, Al137–O216, O138–Al244, O183–Al199, O201–Al250, Al161–O183, Al168–O196 and O171–Al187 change, so some of the functionals' spread may come from that.", "HSE06": 2.26, "HISS": 2.44, "r²SCAN": 2.23, "r²SCAN+rVV10": 2.18, "RPBE": 2.04}], "agreement": {"margin": 0.05, "all methods": {"on_each_member's_sign": {"agree": 1, "disagree": 0, "too_close_to_tell": 1}, "on_each_pair's_order": {"agree": 1, "disagree": 0}}, "HISS against HSE06": {"on_each_member's_sign": {"agree": 1, "disagree": 0, "too_close_to_tell": 1}, "on_each_pair's_order": {"agree": 1, "disagree": 0}, "mean_difference": 0.07, "mean_absolute_difference_as_percent_of_the_mean_size": 9.4, "mean_absolute_difference_in_changes_between_members_as_percent_of_their_mean_size": 10.1}, "r²SCAN against HSE06": {"on_each_member's_sign": {"agree": 2, "disagree": 0}, "on_each_pair's_order": {"agree": 1, "disagree": 0}, "mean_difference": -0.015, "mean_absolute_difference_as_percent_of_the_mean_size": 1.3, "mean_absolute_difference_in_changes_between_members_as_percent_of_their_mean_size": 1.4}}}, {"quantity": "the reaction energy, in eV", "methods_and_checks": [{"for": ["H that leaves"], "about": "Plane-wave PAW DFT, with waves that fade out about a cutoff of 510 eV and end at 561, the one k-point (¼, ¼, ¼) and 0.01 eV of Gaussian smearing. A learned potential proposed each route, and r²SCAN and HSE06 each relaxed its ends and its elastic band, unless a member's note says otherwise. The other hybrids are single points on HSE06's path, and the other functionals on r²SCAN's. Each member has its own lowest route, so the partner atoms can differ, as well as what the series changes. A route has a start and an end. Each is this route's own local minimum, with the reactants or the products side by side, and their lowest form can lie well under it. Against 10 measured activation energies of H₂'s reaction with dangling bonds and of the H's loss, with zero-point terms, HSE06 was 0.35 eV off on average (16% of their size). That missed our marks, but beat predicting no change between like cases. The others' mean misses were: HISS 0.36 eV (17%), r²SCAN 0.39 eV (18%). At the Si and Ge of a channel, its barriers counted from H₂ in the gas were on average 0.33 eV too low (21%), and its energies to free an H atom 0.48 eV too high (18%). Some of the measured barriers count from H₂ dissolved in the oxide, which could move that first error by 0.1 eV (6%) either way. Those are all in Si, SiGe, SiC or SiO₂, and no other material's, passivant's or step's energy was checked. On Al₂O₃ on Si(001): The disorder of so small a cell leaves a built-in field of about 0.7 V/nm in the film, in HSE06, which shifts its levels with depth."}, {"for": ["H₂"], "about": "Plane-wave PAW DFT, with waves that fade out about a cutoff of 510 eV and end at 561, the one k-point (¼, ¼, ¼) and 0.01 eV of Gaussian smearing. A learned potential proposed each route, and r²SCAN and HSE06 each relaxed its ends and its elastic band, unless a member's note says otherwise. The other hybrids are single points on HSE06's path, and the other functionals on r²SCAN's. Each member has its own lowest route, so the partner atoms can differ, as well as what the series changes. A route has a start and an end. Each is this route's own local minimum, with the reactants or the products side by side, and their lowest form can lie well under it. A site alone was relaxed once from the clean stack's structure, with no search for lower forms. Against 10 measured activation energies of H₂'s reaction with dangling bonds and of the H's loss, with zero-point terms, HSE06 was 0.35 eV off on average (16% of their size). That missed our marks, but beat predicting no change between like cases. The others' mean misses were: HISS 0.36 eV (17%), r²SCAN 0.39 eV (18%). At the Si and Ge of a channel, its barriers counted from H₂ in the gas were on average 0.33 eV too low (21%), and its energies to free an H atom 0.48 eV too high (18%). Some of the measured barriers count from H₂ dissolved in the oxide, which could move that first error by 0.1 eV (6%) either way. Those are all in Si, SiGe, SiC or SiO₂, and no other material's, passivant's or step's energy was checked. On Al₂O₃ on Si(001): The disorder of so small a cell leaves a built-in field of about 0.7 V/nm in the film, in HSE06, which shifts its levels with depth."}], "members": [{"member": "H that leaves", "note": "The step is H in the O vacancy → the vacancy + H on a nearby anion, in a cell of charge +1. The two paths differ in whether O113–Al161 and O188–Al218 change, so some of the functionals' spread may come from that.", "HSE06": 2.37, "HISS": 2.61, "r²SCAN": 2.41}, {"member": "H₂", "note": "The step is the O vacancy + H₂ → 2 H on its cations. In HSE06 and r²SCAN an atom over 5 Å away moves by over 0.4 Å between the ends, so the energies may include a change in the stack itself. The two paths differ in whether O113–Al202, Al137–O216, O138–Al244, O183–Al199, O201–Al250, Al161–O183, Al168–O196 and O171–Al187 change, so some of the functionals' spread may come from that.", "HSE06": -1.52, "HISS": -1.75, "r²SCAN": -1.76, "r²SCAN+rVV10": -1.69, "RPBE": -1.44}], "agreement": {"margin": 0.05, "all methods": {"on_each_member's_sign": {"agree": 2, "disagree": 0}, "on_each_pair's_order": {"agree": 1, "disagree": 0}}, "HISS against HSE06": {"on_each_member's_sign": {"agree": 2, "disagree": 0}, "on_each_pair's_order": {"agree": 1, "disagree": 0}, "mean_difference": 0.005, "mean_absolute_difference_as_percent_of_the_mean_size": 12.1, "mean_absolute_difference_in_changes_between_members_as_percent_of_their_mean_size": 12.1}, "r²SCAN against HSE06": {"on_each_member's_sign": {"agree": 2, "disagree": 0}, "on_each_pair's_order": {"agree": 1, "disagree": 0}, "mean_difference": -0.1, "mean_absolute_difference_as_percent_of_the_mean_size": 7.2, "mean_absolute_difference_in_changes_between_members_as_percent_of_their_mean_size": 7.2}}}]}